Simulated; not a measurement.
{"formula": "NaLiCo2Cl6", "space_group": "C2/c", "property": "Bader charges", "method": {"name": "r²SCAN+U+rVV10 (U = 2.3 eV on Co), with Bader's analysis of the density", "program": "our DFT code", "known_error": "In our tests on over 100 crystals, our DFT code's and VASP's mean charges of an element differed by 0.01 e in the median, and by about 0.3 e at most, in perchlorates, where our DFT code's match a calculation with all the electrons."}, "notes": ["Sites are numbered by element in the order of the structure's list, and are given only where an element's atoms differ by 0.05 e or more.", "A Bader charge is not an oxidation state: in a salt it's usually smaller, and in an alloy it also counts how the atoms share the space.", "Our own script averages the atoms' charges, and gives any maximum of the density on a bond between two like atoms of a non-metal or metalloid to those atoms.", "The remaining notes are on the crystal's structure and ground state.", "In our tests on five chlorides and bromides, the gap in r²SCAN with a U was up to 1.5 eV too narrow.", "r²SCAN+U+rVV10 can choose the wrong magnetic order, or give one to a crystal that really has none."], "caution": "The crystal's structure or ground state is in some doubt; see the notes after the results.", "values": {"mean_charges_e": {"Na": 0.88, "Li": 0.92, "Co": 1.24, "Cl": -0.71}, "charges_of_unlike_sites_e": {"Cl1": -0.74, "Cl2": -0.73, "Cl3": -0.67}, "mean_basin_volumes_Å3": {"Na": 8.7, "Li": 3.8, "Co": 13.0, "Cl": 31.1}}, "structure": {"cell": {"a": 12.255, "b": 11.476, "c": 6.512, "beta": 100.47}, "sites": [["Na", "4e", 0, 0.093, 0.25], ["Li", "4e", 0, 0.7391, 0.25], ["Co", "8f", 0.1907, 0.4129, 0.2896], ["Cl", "8f", 0.1215, 0.0938, 0.642], ["Cl", "8f", 0.1199, 0.259, 0.0991], ["Cl", "8f", 0.1306, 0.4191, 0.6084]], "relaxed_in": "r²SCAN+U+rVV10 (U = 2.3 eV on Co)", "starting_structure": "a calculated one from the Alexandria database"}, "ground_state": {"method": "r²SCAN+U+rVV10", "program": "our DFT code", "energy_above_hull_meV_per_atom": 51, "magnetic_order": "antiferromagnetic"}, "notes_on_the_results": {"notes": ["The remaining notes are on the crystal's structure and ground state.", "The crystal's relaxation moved far from the starting structure."]}, "run_times": {"this_property": ["Our DFT code, r²SCAN+U+rVV10 single point with Bader charges (20 atoms, 90 k-points, spin-polarised): 75 s on 16 vCPUs (Intel Xeon)."]}}